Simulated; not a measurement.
{"formula": "RuP2", "space_group": "Pnnm", "property": "point defect", "of": {"defect": "Ge on P's site"}, "method": {"name": "HSE06 supercell at one k-point, with the atoms held where r²SCAN left them after a search in PBEsol, and corrected for its size", "program": "VASP 6.6.1, with our DFT code for the band gap and the permittivities, our DFT code for the step to the valence-band top, and pydefect 0.10.1 for the correction", "known_error": "Only two deep acceptors' levels were checked, which were 0.06 and 0.13 eV deeper than measured. Any check of this hybrid's levels against measurement, here or in the notes, used r²SCAN's step from the supercell's highest filled level to the valence-band top. None was repeated with the hybrid's own step, which is used here. That step is calculated in our DFT code, and is taken to be the same in VASP."}, "notes": ["Charges from +3 to −1 were calculated, in a supercell of 48 atoms whose images lie 9.7 Å apart. There, at one mean-value k-point, away from Γ, VASP relaxed 13 defect structures with PBEsol, and then, with r²SCAN, the best at each charge that the defect held. A relaxation stops, often at its first step in the second functional, once it is predicted to gain under 4 meV more in the first or 8 meV in the second, and that gain is counted. One that runs out of steps may have up to 50 meV left. The size correction (after Kumagai and Oba) uses a static permittivity of 26 to 33 by axis.", "This method has missed carriers that trap themselves on low-spin Co in its oxides, so it may miss one on Ru here, and a level near a band edge may in truth be deeper.", "Only the nearest neighbours are listed, so longer bonds may be left out."], "values": {"host_band_gap_eV": 1.06, "stable_charges": [0, -1], "transition_levels": [{"charges": "0/-1", "above_valence_band_eV": 0.24, "below_conduction_band_eV": 0.82}]}, "structure": {"cell": {"a": 5.116, "b": 5.902, "c": 2.896}, "sites": [["Ru", "2a", 0, 0, 0], ["P", "4g", 0.1628, 0.3736, 0]], "relaxed_in": "r²SCAN", "starting_structure": "a measured one from the Crystallography Open Database"}, "ground_state": {"method": "r²SCAN", "program": "our DFT code", "energy_above_hull_meV_per_atom": 0, "magnetic_order": "none"}, "notes_on_the_results": {"notes": ["VASP then ran HSE06 on three of the defect's structures and on the perfect cell, with the atoms held. Those are the states that were stable in r²SCAN or might become so, and the hybrid hasn't tested any other charge. The valence-band top is the perfect cell's highest level, moved by HSE06's own step from its k-point to the true top, and the gap of 1.1 eV is HSE06's by our DFT code. The step from the perfect cell's highest filled level to the valence-band top is 0.56 eV, by two HSE06 runs in our DFT code on r²SCAN's structures: the perfect supercell at its one k-point, and the crystal's own cell on a k-mesh. Having only one k-point shifts that level, usually downwards through the exact exchange, and counting the step from it cancels that error.", "As the Fermi level rises through the gap, the defect's charge goes from 0 to −1. (0/−1) lies 0.24 eV above the valence-band top and 0.82 eV below the conduction-band bottom. No positive state was found to be stable in the gap (though the crossing (+1/0) lies only 0.01 eV inside the valence band).", "Counting from the valence-band top, the study from r²SCAN's energies, in the same gap, has (+1/−1) at 0.30 eV. Not all of that study's levels are settled.", "At a charge of −1, it has 1 P at 2.30 Å and 3 Ru at 2.41 to 2.49 Å, where P had 1 P at 2.24 Å and 3 Ru at 2.37 Å. At a charge of 0, with one unpaired electron and 50% of the atoms' spin on one Ge, two P and one Ru, it has 1 P at 2.32 Å and 3 Ru at 2.46 Å, where P had 1 P at 2.24 Å and 3 Ru at 2.37 Å.", "The remaining notes are on the crystal's structure and ground state.", "At its size, the gap in r²SCAN is typically 20 to 40% too narrow, by our tests, and can be under half the real one."]}, "run_times": {"this_property": ["Our DFT code, r²SCAN single point (6 atoms, 108 k-points): 4 s on 4 vCPUs (AMD EPYC).", "Our DFT code, HSE06 single point with band energies (6 atoms, 250 k-points, bands at 5 k-points): 52 s on 16 vCPUs (AMD EPYC).", "Our DFT code, r²SCAN single point with band energies (6 atoms, 250 k-points, bands at 4 k-points): 5 s on 4 vCPUs (AMD EPYC).", "Our DFT code, r²SCAN DFPT Γ-point phonons, permittivity and Born charges with their ground state (6 atoms, 270 k-points, further k-points of its own for the field's response): 18 s on 16 vCPUs (AMD EPYC).", "pydefect, finite-size charge corrections, 17 runs: 2 to 3 s each on 4 vCPUs, summing to 46 s.", "Our DFT code, HSE06 single point of the perfect supercell for the step to the valence-band top (48 atoms, 1 k-point): 18 s on 16 vCPUs (Intel Xeon).", "Our DFT code, HSE06 single point with band edges for the step to the valence-band top (6 atoms, 225 k-points): 19 s on 16 vCPUs (Intel Xeon).", "Its runs, timed or not, include those on the perfect crystal, and the semilocal search for the defect's structures."]}}